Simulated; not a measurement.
{"material": "amorphous Sb₂₆Ge₂₀S₄₉Se₅", "nominal_atomic_percent": {"Ge": 20.0, "S": 49.0, "Sb": 26.0, "Se": 5.0}, "how_its_cells_were_made": "A learned potential (a NEP) cooled 6 melts of about 100 atoms (starting temperature 1200 K) at 0.7 K/ps, under 0.3 GPa, and another, PET-MAD, annealed them. VASP, in r²SCAN+rVV10 without spin, then relaxed each glass's atoms and volume at 0 K. The melts were cooled under a load, which was chosen to bring six trial glasses near their measured densities. So fast a quench leaves more disorder than a real glass has, and the composition may really crystallise or unmix.", "cell": "Number 5 of 6. One cell's values scatter about the glass's.", "atoms_in_the_cell": {"Ge": 20, "S": 49, "Sb": 26, "Se": 5}, "structure": {"method": "A learned potential's quench, last relaxed in r²SCAN+rVV10 by our DFT code.", "cubic_cell_side_angstrom": 14.102, "positions_angstrom": {"Ge": [[13.06, 2.15, 2.16], [2.01, 4.71, 6.99], [11.56, 5.29, 3.27], [9.02, 5.14, 11.95], [3.22, 6.05, 9.57], [2.9, 11.5, 7.74], [1.98, 10.68, 12.47], [2.5, 8.62, 0.93], [8.94, 13.5, 7.69], [6.4, 9.1, 9.57], [11.97, 0.31, 9.05], [6.18, 11.46, 6.96], [5.74, 0.31, 8.88], [10.44, 14.09, 0.39], [11.57, 10.92, 8.63], [5.63, 1.59, 0.66], [9.44, 7.76, 0.89], [13.1, 3.38, 5.75], [8.23, 10.99, 13.99], [10.4, 6.15, 6.52]], "S": [[8.8, 5.7, 7.99], [5.94, 12.17, 9.11], [9.96, 4.79, 4.79], [1.57, 12.32, 3.62], [1.43, 3.01, 5.81], [4.37, 7.37, 1.1], [4.84, 4.69, 4.34], [6.86, 9.3, 13.61], [1.06, 2.84, 1.75], [10.65, 0.61, 10.87], [11.33, 7.26, 2.34], [7.28, 12.17, 1.53], [2.26, 8.1, 9.47], [3.77, 0.46, 0.1], [7.14, 4.09, 11.33], [1.0, 8.47, 2.6], [1.59, 7.6, 13.25], [10.81, 0.45, 7.12], [2.33, 12.86, 11.68], [8.79, 5.45, 0.19], [4.69, 1.13, 10.67], [4.58, 0.88, 7.09], [5.66, 6.87, 9.5], [4.28, 8.34, 4.19], [7.91, 7.91, 2.74], [13.55, 5.11, 4.12], [1.13, 5.11, 8.98], [5.15, 3.79, 0.46], [1.08, 10.59, 6.76], [13.78, 10.97, 12.95], [6.75, 9.28, 7.16], [7.84, 1.04, 8.78], [10.23, 10.63, 0.92], [12.11, 7.54, 12.98], [10.22, 8.32, 6.05], [4.1, 4.44, 7.89], [3.61, 4.97, 11.47], [7.16, 0.84, 13.36], [13.14, 12.53, 9.11], [11.51, 3.74, 1.57], [11.28, 9.82, 10.63], [9.41, 11.67, 8.87], [8.51, 11.92, 12.03], [2.01, 6.69, 5.93], [0.14, 4.59, 12.56], [12.44, 5.84, 7.39], [8.7, 7.32, 11.51], [13.34, 2.01, 8.61], [4.28, 11.46, 5.87]], "Sb": [[13.78, 6.4, 0.27], [13.52, 9.04, 11.52], [6.82, 4.97, 1.83], [6.04, 9.21, 1.88], [0.07, 12.59, 5.56], [12.34, 2.92, 12.48], [12.14, 6.44, 9.76], [5.8, 5.58, 6.42], [4.26, 8.13, 6.61], [9.11, 2.22, 14.07], [8.3, 2.6, 2.75], [10.85, 3.96, 10.3], [9.57, 7.76, 9.27], [2.31, 0.03, 7.51], [4.65, 13.29, 12.25], [12.1, 10.9, 4.43], [1.8, 2.78, 13.52], [5.8, 6.04, 11.9], [0.1, 10.84, 2.36], [0.2, 0.77, 12.07], [10.91, 12.63, 12.26], [3.73, 10.01, 9.89], [9.58, 12.54, 2.4], [12.49, 9.14, 6.64], [1.51, 1.8, 9.67], [3.06, 6.28, 3.63]], "Se": [[7.73, 12.8, 5.77], [6.2, 1.15, 2.89], [12.79, 0.17, 0.86], [12.71, 1.33, 4.29], [2.99, 10.9, 0.69]]}}, "density": {"method": "The volume that VASP's r²SCAN+rVV10 gave after the learned potential's quench.", "known_error": "It was about 4% under the measured density in 32 chalcogenide glasses and films.", "g_per_cm3": 3.9}, "thermal_conductivity": {"method": "Calculated by the harmonic theory of Allen and Feldman, in r²SCAN+rVV10 without spin, by our plane-wave PAW DFT code. That relaxed the cell's atoms again at its volume, to 0.003 eV/Å, and found its force constants by perturbation theory, at 300 eV and Γ. They were interpolated to 4×4×4 wavevectors, with the long-ranged forces of the Born charges. A mode's diffusivity sums its couplings to the others by the heat flux, and we gave that sum's delta function a Gaussian's standard deviation of 0.5 meV, which is four spacings of the lower half of the modes. The modes have Bose–Einstein statistics, and the structure is frozen at every temperature. Anharmonicity, the long free paths of sound waves, any electrons' heat and a film's interfaces are left out.", "known_error": "It usually reads low, and it failed its check on changes. For about 35 chalcogenide glasses and films at room temperature, it gave a median of about 0.75 of the measured value, and 0.6 to 1.15 for eight in ten. Most bulk selenides read about 0.7, as did Ge₂Sb₂Te₅, the best-measured film, while one laboratory's films and two Te-rich glasses mostly read high. It followed the changes among bulk Ge–Ga–Se glasses, but among like tellurides it did worse than assuming none. Other temperatures are unchecked, and many such glasses soften or crystallise below 600 K.", "at_300_k_w_per_m_k": 0.166, "along_x_y_and_z_at_300_k_w_per_m_k": [0.18, 0.161, 0.156], "by_temperature_w_per_m_k": {"100 K": 0.139, "150 K": 0.153, "200 K": 0.16, "250 K": 0.164, "300 K": 0.166, "400 K": 0.168, "500 K": 0.169, "600 K": 0.17}}, "dielectric_response": {"method": "Perturbation theory in r²SCAN+rVV10 by our DFT code, on one shifted k-point, with the ions' part from the harmonic modes at Γ. One soft mode can dominate that part in a cell.", "known_error": "These weren't checked against measurements, and defect levels in a quenched cell's gap can inflate them. In 99 chalcogenide cells the electronic constant was a median 6% above that of a method in VASP, and the static one 9%. In this cell, the program warned that the k-points may be too few for this response.", "electronic_dielectric_constant": 8.1, "static_dielectric_constant": 14.2, "mean_born_charges_e": {"Ge": 2.51, "S": -1.84, "Sb": 1.87, "Se": -1.69}}, "run_times": ["r²SCAN+rVV10 relaxation, perturbation theory with a field and Allen–Feldman sums in our DFT code (100 atoms): 681 s on 16 vCPUs (AMD EPYC)."]}